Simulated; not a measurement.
{"formula": "NaBS2", "space_group": "R-3c", "property": "point defect", "of": {"defect": "N on S's site", "site": ["S", "18e", 0.8764, 0, 0.25]}, "method": {"name": "r²SCAN supercell at one k-point, searched from several starting structures in PBEsol, corrected for its size, and set against HSE06's band edges", "program": "VASP 6.6.1, with our DFT code for the band edges and the permittivity, and pydefect 0.10.1 for the correction", "known_error": "Twenty-four acceptors' levels were 0.26 eV from measured ones on average, and mostly too deep; formation energies were 0.5 eV off for Schottky and Frenkel pairs, nearly all in halides, and a like calculation of neutral oxygen vacancies was 0.8 eV off."}, "notes": ["Charges from +1 to −1 were calculated, in a supercell of 48 atoms whose images lie 10.0 Å apart. There, at one mean-value k-point, away from Γ, VASP relaxed eleven defect structures with PBEsol, and then, with r²SCAN, the best at each charge that the defect held. A relaxation stops, often at its first step in the second functional, once it is predicted to gain under 4 meV more in the first or 8 meV in the second, and that gain is counted. One that runs out of steps may have up to 50 meV left. The size correction (after Kumagai and Oba) uses a static permittivity of 7.4 to 9.5 by axis. Of two sites it is on the one that is lowest at a charge of −1, by 1.97 eV in PBEsol. Its other charges were started only there, and on another site its levels may differ.", "Only the nearest neighbours are listed, so longer bonds may be left out.", "The remaining notes are on the crystal's structure and ground state.", "The gap in r²SCAN is typically 20 to 30% too narrow, by our tests."], "caution": "Some of these results are doubtful; see the notes after them.", "values": {"stable_charges": null, "transition_levels": null, "formation_energy_with_fermi_level_at_valence_band_top_eV": null, "formation_energy_with_fermi_level_in_mid_gap_eV": null}, "structure": {"cell": {"a": 15.09, "c": 7.475}, "sites": [["Na", "18e", 0.4624, 0, 0.25], ["B", "18e", 0.1182, 0, 0.25], ["S", "18e", 0.2354, 0, 0.25], ["S", "18e", 0.8764, 0, 0.25]], "relaxed_in": "r²SCAN", "starting_structure": "a measured one from the Crystallography Open Database"}, "ground_state": {"method": "r²SCAN", "program": "our DFT code", "energy_above_hull_meV_per_atom": 3, "magnetic_order": "none"}, "notes_on_the_results": {"notes": ["The band edges are HSE06's, by our DFT code, 3.5 eV apart. Aligned by the mean electrostatic potential, HSE06's valence-band top lies 0.42 eV below r²SCAN's, and its conduction-band bottom 0.21 eV above r²SCAN's, whose gap is 2.87 eV with the supercell's settings. Unless it is said below, a deep level stays put while those edges move, so its depth changes by that edge's shift.", "The defect's levels aren't settled, since at a charge of +1 the whole cell rearranged. Started from the same rearrangement, the perfect supercell gains nothing that matters in PBEsol, so the rearrangement is the defect's own, and reaches too far for this cell.", "The study goes on without counting those runs of the defect, so none of the numbers below is settled. As the Fermi level rises through the gap, the defect's charge goes from 0 to −1. (0/−1) lies 1.13 eV above the valence-band top and 2.36 eV below the conduction-band bottom: its hole traps itself on a single N (one with 2 B and 2 Na neighbours). That comes from the closed shell's own orbital, counted from the band edge, which avoids the self-interaction that spreads such a carrier. This level moves with that edge, so HSE06's shift is no part of its depth. A missing state could only deepen the acceptor level.", "At a charge of −1, it has 2 B at 1.40 Å, where S had 2 B at 1.83 Å. At a charge of 0 the defect has the trapped hole. 63% of its orbital is on one N, with 21% in all on two S nearby. The N's 2 bonds to B, of 1.40 Å, shorten by 0.02 Å, and its 2 bonds to Na, of 2.57 to 2.86 Å, lengthen by between 0.75 and 0.94 Å. The N moves 0.53 Å relative to those neighbours.", "Formation energy, not settled: 1.27 eV with the Fermi level in mid-gap (1.89 eV at the valence-band top and −0.47 eV at the conduction-band bottom), under the conditions of growth that favour the defect most, with chemical potentials, counted from the elements at 0 K, of −1.33 eV for N and −0.07 eV for S, in equilibrium with solid Na₃BS₃ from the Materials Project, solid Na₃B₅S₉ from the Materials Project, solid BN from the Materials Project and solid Na₂B₂S₅ from the Materials Project. Where the energy is below zero, the defect would form until it had moved the Fermi level. These energies put the crystal 3 meV per atom above its competing phases of other formulas, which is within the functional's error, so it is taken as level with them, which narrows the chemical potentials' range or fixes them.", "At a charge of 0 the defect can capture an electron from the conduction-band bottom, which frees 2.36 eV. Its luminescence isn't settled, since its levels aren't, so these numbers are only for information. The atoms then move, by 4.9 amu^½ Å in mass-weighted distance, and give 0.97 eV to phonons, so the emission peaks at 1.39 eV. Of that relaxation, 0.32 eV is the correction for the cell's size, mostly for the ions' polarisation beyond it. The motion and its forces are only those within the cell. By the forces that set off that motion, the phonons' mean energy is 65 meV, and so the Huang–Rhys factor is 15. That makes the band 0.59 eV wide at half its height in the cold, and 0.64 eV at 300 K. The two states' parabolas cross 0.50 eV up, which is the classical barrier to capture without light. Any error in HSE06's gap passes into these energies.", "At a charge of +1 at least one starting structure didn't settle, or rearranged the whole cell, and is left out.", "These further numbers aren't settled. Another state at a charge of +1 isn't counted, since the whole cell rearranged. If it is counted, then by r²SCAN's own states, at +1, 0 and −1, without the trapped one, (+1/0) lies 0.25 eV above the valence-band top."]}, "run_times": {"this_property": ["Our DFT code, r²SCAN single point (24 atoms, 3×3×3 k-mesh): 10 s on 4 vCPUs (Intel Xeon).", "Our DFT code, HSE06 single point with band energies (24 atoms, 3×3×3 k-mesh, bands at 2 k-points): 94 s on 16 vCPUs (Intel Xeon).", "Our DFT code, r²SCAN single point with band energies (24 atoms, 54 k-points, bands at 4 k-points): 15 s on 4 vCPUs (Intel Xeon).", "Our DFT code, r²SCAN DFPT Γ-point phonons, permittivity and Born charges with their ground state (24 atoms, 32 k-points, further k-points of its own for the field's response): 1.8 min on 16 vCPUs (Intel Xeon).", "pydefect, finite-size charge corrections, 18 runs: 2 to 4 s each on 4 vCPUs (AMD EPYC), summing to 55 s.", "Its runs, timed or not, include those on the perfect crystal, and any on an element, but not those behind its hull of competing phases."]}}